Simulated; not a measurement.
{"formula": "LaAg3(CN)6·3H2O", "space_group": "P6_3/mcm", "property": "band gap", "method": {"name": "HSE06, without phonons or spin–orbit coupling, but for the values that name the coupling", "program": "dft", "known_error": "In our tests on 80 compounds of Cu or Ag, HSE06 missed the measured gap by 0.35 eV on average, and was usually too narrow."}, "caution": "The crystal's structure or ground state is in some doubt; see the notes after the results.", "structure": {"cell": {"a": 6.389, "c": 19.421}, "sites": [["Ag", "6f", 0.5, 0, 0], ["La", "2a", 0, 0, 0.25], ["C", "12k", 0.3563, 0, 0.0939], ["O", "6g", 0.6112, 0, 0.25], ["N", "12k", 0.279, 0, 0.148], ["H", "12k", 0.4797, 0, 0.7098]], "relaxed_in": "r²SCAN+rVV10", "starting_structure": "a measured one from the Crystallography Open Database"}, "values": {"band_gap_eV": 3.24, "gap_type": "direct", "valence_top_at": "Γ", "conduction_bottom_at": "Γ", "least_direct_gap_eV": 3.24, "band_gap_with_spin_orbit_eV": 3.2}, "ground_state": {"method": "r²SCAN+rVV10", "program": "dft", "energy_above_hull_meV_per_atom": 321, "band_gap_eV": 2.46, "magnetic_order": "none"}, "notes_on_the_results": {"notes": ["The gap with spin–orbit coupling is HSE06's, less the 0.04 eV that the coupling takes from the gap in r²SCAN on this structure.", "The remaining notes are on the crystal's structure and ground state.", "Its volume ends 7% smaller than in the measured structure from which it began."]}, "run_times": {"this_property": ["HSE06 single point with band energies (50 atoms, 32 k-points, bands at 3 k-points): 50 s on 32 vCPUs (AMD EPYC).", "r²SCAN single point (50 atoms, 32 k-points): 22 s on 4 vCPUs (AMD EPYC).", "r²SCAN single point (50 atoms, 72 k-points): 14 s on 16 vCPUs (AMD EPYC).", "r²SCAN single point with band energies, 2 runs (50 atoms, 32 k-points): 11 s (bands at 3 k-points) and 29 s (bands at 40 k-points) on 16 vCPUs (AMD EPYC).", "r²SCAN+SOC single point with band energies (50 atoms, 32 k-points, with a search for the band edges over many further k-points): 26 s on 16 vCPUs (AMD EPYC).", "Together these used 49 vCPU-minutes.", "Of these, the runs added for a study of the band edges with spin–orbit coupling (methods run: r²SCAN, r²SCAN+SOC) used 23 vCPU-minutes.", "A calculation may also rest on runs that weren't added for it."]}}